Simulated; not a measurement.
{"formula": "Au8Ge2Bi", "space_group": "C2/m", "property": "Bader charges", "method": {"name": "r²SCAN, with Bader's analysis of the density", "program": "our DFT code", "known_error": "In our tests on over 100 crystals, our DFT code's and VASP's mean charges of an element differed by 0.01 e in the median, and by about 0.3 e at most, in perchlorates, where our DFT code's match a calculation with all the electrons."}, "notes": ["Sites are numbered by element in the order of the structure's list, and are given only where an element's atoms differ by 0.05 e or more.", "A Bader charge is not an oxidation state: in a salt it's usually smaller, and in an alloy it also counts how the atoms share the space.", "Our own script averages the atoms' charges, and gives any maximum of the density on a bond between two like atoms of a non-metal or metalloid to those atoms.", "Electrons between the atoms, as in an electride, count as an atom's unless the density has a maximum there.", "The values leave out spin–orbit coupling."], "caution": "The crystal's structure or ground state is in some doubt; see the notes after the results.", "structure": {"cell": {"a": 13.852, "b": 3.71, "c": 9.662, "beta": 116.91}, "sites": [["Au", "4i", 0.1247, 0, 0.4545], ["Au", "4i", 0.1821, 0, 0.9023], ["Au", "4i", 0.3237, 0, 0.7537], ["Au", "4i", 0.4801, 0, 0.26], ["Ge", "4i", 0.3304, 0, 0.3402], ["Bi", "2a", 0, 0, 0]], "relaxed_in": "r²SCAN", "starting_structure": "a calculated one from the Alexandria database"}, "values": {"mean_charges_e": {"Au": -0.24, "Ge": 0.62, "Bi": 0.69}, "charges_of_unlike_sites_e": {"Au1": -0.23, "Au2": -0.16, "Au3": -0.33, "Au4": -0.24}, "mean_basin_volumes_Å3": {"Au": 21.0, "Ge": 15.0, "Bi": 23.7}}, "ground_state": {"method": "r²SCAN", "program": "our DFT code", "energy_above_hull_meV_per_atom": 105, "magnetic_order": "none"}, "notes_on_the_results": {"notes": ["The remaining notes are on the crystal's structure and ground state.", "The crystal's relaxation moved far from the starting structure."]}, "run_times": {"this_property": ["Our DFT code, r²SCAN single point with Bader charges (11 atoms, 400 k-points): 13 s on 16 vCPUs (AMD EPYC)."]}}